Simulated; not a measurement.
{"property": "core-level binding energies and their shifts (XPS)", "surface": "amorphous Si₃N₄ with 4.3 NH₂ and 4.3 NH per nm²", "species": "HBr (hydrogen bromide), after a reaction on the surface. It is split into Br (with no bond to the surface) and H (bonded to the surface's N). Within the adsorbate 1 Br–H bond opened.", "structure_from": "r²SCAN+rVV10 in our DFT code relaxed it, after a search with a learned potential. That search was for the whole adsorbate and met this product on the way, so other products may lie lower, and the barrier to it wasn't calculated. In that functional it lies at -1.56 eV from the clean slab and the free adsorbate.", "series": ["Core levels of the products of the adsorption of the hydrides of Ge, As, Se and Br on amorphous Si₃N₄ with 4.3 NH₂ and 4.3 NH per nm², changing the element", "Core levels of the products of the adsorption of the hydrogen halides on amorphous Si₃N₄ with 4.3 NH₂ and 4.3 NH per nm², changing the halogen", "Core levels of the products of the adsorption of HBr on NHx-ended silicon nitride, changing its form and face"], "slab": "The slab was cut from a glass that learned NEP potentials quenched from the melt, and that r²SCAN+rVV10 relaxed to zero stress. Its lower part is held, and the cut bonds there are capped with H. The learned PET-MAD-S 1.6 annealed both the glass and the slab's top, and r²SCAN+rVV10 then chose among several forms. Here its cell has 31 Si, 46 N, 29 H and Br in all, on 1.16 nm², which makes 0.86 of the added species per nm². This is one patch of 1.2 nm² of one glass, whose sites differ from each other and from other patches'. Its top has tetrahedra that share an edge, which may be unusually reactive. The clean face is metastable, as a rearranged form of a slab of 105 atoms lies about 2.9 eV lower in r²SCAN+rVV10.", "definition": "A binding energy is the energy that takes one electron out of that atom's core shell, with the other electrons relaxed and the nuclei held, as in the main line of an X-ray photoelectron spectrum (XPS). It counts from the clean face's vacuum level, with the substrate's own lines held where they are on the clean face, as spectra are aligned in practice. A measured spectrum counts from the sample's Fermi level, and so lies several eV lower, so it's the distances between the lines here, the substrate's included, that compare with one. A shift is this line less the other, so that a positive one is a higher binding energy. Its initial-state part is the change in the depth of the shell's Kohn–Sham level without a hole, and its final-state part is the rest, which is negative where the hole is better screened. Satellites, multiplets and vibrations are left out.", "method": "Plane-wave PAW DFT in VASP 6.6.1, in r²SCAN, HSE06 and PBEsol, all on that one structure, with a cutoff of 450 eV, real-space projectors, Gaussian smearing of 0.05 eV, the Γ point, and the Coulomb kernel cut off across the vacuum. The PAW files are Si_GW, N_GW, H and Br_GW. Each energy is the difference of two self-consistent total energies, with and without the hole (ΔSCF). The hole is spherical and has no spin, and the rest of the core is frozen. The runs have no spin. The electron leaves the slab. Our own classical correction turns the thin slab, with a hole in every cell, into a thick solid with one hole. It treats the hole as a charge in a layered dielectric (after Komsa and Pasquarello, Phys. Rev. Lett. 110, 095505, 2013), whose permittivity is the slab's own answer to a field in r²SCAN. With a hole the bands' fillings are held, with few or no empty bands, so VASP's warnings of too few bands and of their order are expected. The energy is minimised until a step gains under 3 meV, or for at most 16 steps (twice, if those still gain over 30), in PBEsol from the ground state's orbitals, and then in each other functional from the last one's. That aims at the state which grows out of the ground state, though where the hole pulls an empty level down, electrons can drift into it. Charges are Bader's, from critic2, and count the hole's own. They're only a rough guide to a shift, since a hole makes its atom's basin swell, and the border between two atoms of one element moves easily. So a species' gain of Bader electrons overstates what the hole draws from the slab, most of all where its atom is bonded to the surface. A bond here is a distance within about 0.4 Å of the sum of two covalent radii.", "scale": "The calculation gives only differences, so each functional is made to match one measured line of each element, which no shift depends on: Br 3d5/2 at 77.36 eV in HBr gas (as given by Beach, 1985); N 1s at 405.52 eV in NH3 gas (as given by Jana and Herbert, 2023); Si 2p3/2 at 107.1 eV in SiH4 gas (our estimate from the 107.3 eV that Ozaki et al., 2016 give for Si 2p, which we take for the doublet's centre).", "known_errors": "Our lab check was on OH, water and small molecules on oxides, half of them on TiO₂. r²SCAN missed 14 measured shifts between two lines of one element in one sample by 0.30 eV on average, or 11% of their mean size (HSE06 by 0.31 eV and PBEsol by 0.29 eV), and by 1.1 at most, and had the right sign in 14 of the 14 of 0.2 eV or more. It missed 4 distances between lines of unlike elements by 0.34 eV on average, or 0.16% (HSE06 by 0.26 eV and PBEsol by 0.53 eV), and by 0.5 at most. That met our own marks. It had no case like this one, with such a species on this sort of substrate, so these values' errors may be larger. On the molecules by which we chose the PAW files, r²SCAN's shifts differed on average from those of all-electron PySCF, whose whole core relaxes, by 0.08 eV for Br (3%; 4 molecules; 0.01 eV in the final-state part alone), 0.04 eV for N (1%; 8 molecules; 0.02 eV in the final-state part alone) and 0.18 eV for Si (7%; 6 molecules; 0.11 eV in the final-state part alone). In tests on a few insulators and semiconductors, a line moved by 0.03 eV on average and 0.16 at most with the holes twice as far apart, at the same coverage (21 holes, in PBEsol); by 0.03 eV on average and 0.10 at most with a thicker slab (9 holes, in PBEsol); by 0.01 eV on average and 0.08 at most with a finer k-mesh (15 holes, in PBEsol); by 0.03 eV on average and 0.13 at most with a cutoff of 600 eV and exact projectors (9 holes, in r²SCAN). Between our thin slabs of one compound, the distance of the substrate's own lines from each other varies by up to about 0.4 eV (0.7 in SrTiO₃). No shift of a surface species from a free molecule was checked against measurements, and such a one also has the error of the face's vacuum level. The lines are for this coverage, and include the field of the species in the other cells. In three PBEsol tests outside metals, a quarter of the coverage moved a line by 0.14 to 0.37 eV, or 14 to 27% of the species' change to the vacuum level. A line also depends on its structure: bonds 0.02 Å shorter moved one molecule's Hf 4f by 0.22 eV.", "substrate": {"about": "Its own lines are of a hole on one atom near the clean slab's middle, which is only 5 Å under its outermost atoms, moved by their initial-state shifts to the mean of that element's atoms there.", "binding_energy_eV": {"Si 2p3/2": {"r²SCAN": 105.23, "HSE06": 105.27, "PBEsol": 105.11}, "N 1s": {"r²SCAN": 401.02, "HSE06": 401.07, "PBEsol": 401.17}}, "standard_deviation_of_those_atoms'_levels_in_r²SCAN_eV": {"Si": 0.29, "N": 0.36}, "electronic_permittivity_in_the_slab's_middle_in_r²SCAN": 4.1, "change_of_the_vacuum_level_from_the_clean_face's_in_r²SCAN_eV": 1.41}, "lines": [{"line": "Br 3d5/2", "atom": "Br1", "which_is": "Br (which has no bond to the surface)", "atoms_like_it_with_itself": 1, "hydrogen_bonds": ["accepted from N, 2.32 Å from the H", "accepted from N, 2.27 Å from the H", "accepted from N, 2.51 Å from the H"], "height_over_the_clean_face's_outermost_heavy_atom_ang": 0.8, "binding_energy_eV": {"r²SCAN": 71.33, "HSE06": 71.28, "PBEsol": 71.49}, "shifts": [{"from": "free HBr's Br bonded to H", "eV": {"r²SCAN": -6.03, "HSE06": -6.08, "PBEsol": -5.87}, "initial-state_part_in_r²SCAN_eV": -3.83, "final-state_part_in_r²SCAN_eV": -2.2}], "in_r²SCAN": {"bader_charge_without_and_with_the_hole_e": [-0.78, 0.04], "species'_gain_of_bader_electrons_with_the_hole": 0.18, "correction_for_the_hole's_images_already_included_eV": 2.65}}, {"line": "N 1s", "atom": "N2", "which_is": "surface N bonded to 2 H and 2 Si", "atoms_like_it_with_itself": 1, "bond_lengths_ang": {"H": [1.02, 1.05], "Si": [1.86, 1.86]}, "hydrogen_bonds": ["donated to Br, 2.27 Å from the H"], "height_over_the_clean_face's_outermost_heavy_atom_ang": -1.0, "binding_energy_eV": {"r²SCAN": 403.48, "HSE06": 403.54, "PBEsol": 403.45}, "shifts": [{"from": "the substrate's own line", "eV": {"r²SCAN": 2.46, "HSE06": 2.47, "PBEsol": 2.29}, "initial-state_part_in_r²SCAN_eV": 1.97, "final-state_part_in_r²SCAN_eV": 0.49}], "in_r²SCAN": {"bader_charge_without_and_with_the_hole_e": [-1.77, -1.58], "correction_for_the_hole's_images_already_included_eV": 2.36}}], "agreement_of_the_functionals": {"shifts_whose_sign_they_agree_on": 2, "shifts_whose_sign_they_disagree_on": 0, "their_mean_span": "0.19 eV, or 5% of the shifts' mean size"}, "clean_face's_top_atoms'_binding_energies_in_r²SCAN_eV": ["N bonded to 2 H and Si, 1.0 Å deep: 402.50", "N bonded to H and 2 Si, 2.2 Å deep: 401.38", "N bonded to 3 Si, 3.2 Å deep: 400.43", "N bonded to 3 Si, 3.0 Å deep: 401.13"], "structure": {"about": "In Å, with z along the outward normal. The atoms with lines are numbered, and the rest of the species and the slab's nearest atoms follow.", "cell_ang": [[10.728, 0.0, 0.0], [0.593, 10.854, 0.0], [0.0, 0.0, 20.0]], "atoms": ["Br1 0.00 0.00 0.00", "N2 2.11 -1.71 -1.82", "H 2.34 -2.56 -1.32", "H 1.65 -1.04 -1.15", "Si 1.09 -1.86 -3.37", "Si 3.40 -1.01 -2.96", "H -1.27 0.50 -1.88", "N 2.14 -0.71 -4.07", "H 1.75 1.73 -0.48", "N 1.59 -3.38 -3.92", "N 4.23 -2.43 -3.56", "H -1.86 -2.05 -0.94", "N 4.12 0.43 -2.37", "N -0.55 -1.56 -3.38", "H -0.26 2.82 -1.21", "H 1.88 -4.81 -1.47", "N -1.64 0.77 -2.80", "Si 3.18 -3.38 -4.59", "N 2.56 2.25 -0.82"]}, "run_times": ["the ground state of a slab in VASP, in PBEsol and then r²SCAN and then HSE06, with its answer to a field (107 atoms): 487 s on 16 vCPUs (AMD EPYC).", "a core hole of a slab in VASP, in PBEsol and then r²SCAN and then HSE06, 2 runs (107 atoms): 311 to 380 s each on 16 vCPUs (AMD EPYC)."]}